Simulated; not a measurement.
{"formula": "CaCu3Co4O12", "space_group": "Im-3", "property": "vacancy", "of": {"defect": "Ca vacancy", "charge": 0}, "method": {"name": "r²SCAN+U (U = 2.3 eV on Co) supercell, relaxed in a fixed cell", "program": "dft", "known_error": ""}, "notes": ["It is in a ferromagnetic supercell of 80 atoms that repeats every 10.0 Å.", "No start put an electron or a hole on a chosen atom, so a lower state in which one is trapped may have been missed.", "In the compound the chemical potential of Ca is at most its element's, and wherever it is lower, the vacancy costs less by as much.", "The remaining notes are on the crystal's structure and ground state.", "r²SCAN binds monovalent Cu in oxides too weakly against divalent Cu and the metal, by about 0.1 eV for each Cu atom in our test against measurement. So it makes Cu₂O unstable against CuO and Cu, though the real one is stable.", "r²SCAN+U can choose the wrong magnetic order, or give one to a crystal that really has none."], "caution": "The crystal's structure or ground state is in some doubt; see the notes after the results.", "structure": {"cell": {"a": 7.089}, "sites": [["Ca", "2a", 0, 0, 0], ["Cu", "6b", 0, 0.5, 0.5], ["Co", "8c", 0.25, 0.25, 0.25], ["O", "24g", 0, 0.1751, 0.3095]], "relaxed_in": "r²SCAN+U (U = 2.3 eV on Co)", "starting_structure": "a calculated one from the Materials Project"}, "values": {"formation_energy_with_its_atom_put_in_its_element_eV": 9.08, "the_same_with_no_atom_moved_eV": 9.6, "element_as": "fcc Ca (space group Fm-3m)", "change_of_net_moment_muB": 0.5}, "ground_state": {"method": "r²SCAN+U", "program": "dft", "energy_above_hull_meV_per_atom": 47, "magnetic_order": "ferromagnetic"}, "notes_on_the_results": {"notes": ["Relaxing moves the nearest atoms: 12 O by under 0.01 Å on average.", "A learned potential (PET-OMat) gave DFT its first guess, and found no other low minimum by pushing the atoms around this vacancy.", "The remaining notes are on the crystal's structure and ground state.", "One compound that might be among its lowest competing phases, Cu₅Co₁₉O₃₂ (structure by analogy, space group R3m, with 56 atoms in its primitive cell), went uncalculated, so the energy above the hull may be too low.", "In its magnetic order, a distortion strains the crystal by up to 0.2%, which is averaged out in the structure that is given.", "The ground state's Fermi level lies about 0.2 eV below a gap of about 0.5 eV, with 1 hole between them for every 20 atoms.", "The crystal comes out as a metal with its U, which suits insulators: a U favours moments, and an order of charges or orbitals that would open a gap can be missed."]}, "run_times": {"this_property": ["The learned potential PET-OMat, relaxations of a supercell with a vacancy (79 atoms, 1 defect position): 51 s on 16 vCPUs (AMD EPYC).", "r²SCAN+U relaxation in a fixed cell, 2 runs (3×3×3 k-mesh, spin-polarised, 6 steps): 1.7 min (80 atoms) and 2.2 min (79 atoms) on 16 vCPUs (AMD EPYC).", "r²SCAN+U single point, 3 runs (spin-polarised): from 50 s (20 atoms, 768 k-points) to 5.8 min (79 atoms, 192 k-points) on 16 vCPUs (AMD EPYC), summing to 7.5 min.", "r²SCAN+U single point (20 atoms, 108 k-points, spin-polarised): 28 s on 4 vCPUs (AMD EPYC).", "Together these used 3.3 vCPU-hours.", "Its runs, timed or not, include those on the perfect crystal, but not any shared ones behind its element's energy."]}}